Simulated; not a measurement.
{"material": "Ta₂Si on CdTe(001)", "family": "metallic compounds on III–V and II–VI semiconductors", "design": {"semiconductor": "CdTe", "face": "(001)", "contact": "Ta2Si"}, "name": "Ta₂Si on CdTe(001)", "semiconductor": "CdTe", "semiconductor_face": "(001)", "contact": "Ta2Si", "contact_structure": "CuAl₂ type", "contact_space_group": "I4/mcm", "spin": "none, so any magnetic order is left out", "terminating_element": null, "segregated_element": null, "method": "Periodic cells of alternating semiconductor and contact, each with two interfaces and its own orientation of the contact, which takes the strain. The learned potential PET-MAD chose each cell's endings and arrangement. Our DFT code then relaxed all but the semiconductor's middle in r²SCAN (PAW, 480 eV). A barrier joins r²SCAN's Fermi level to the bulk's HSE06 band edges through the electrostatic potential in that middle, with spin–orbit coupling in the valence edge. It and the interface energy are means of the cell's two interfaces. The interface energy is against the bulk semiconductor and the strained contact, whose strain energy is the learned potential's, at the chemical potentials given, which are in the middle of any range that is left free, and against the pure element for any added atoms. That with no reservoir has each cell at the potentials that favour it least, of those that the two crystals allow. A relaxation has settled once its forces are under 0.12 eV/Å and the next step promises under 0.03 eV, or once they are under 0.35 eV/Å and two steps have gained under 0.03 eV.", "check_against_measurements": {"summary": "This method failed its comparison with measurements on such contacts. Against 47 published barriers of cleanly laid contacts on III–V crystals, nearly all pure metals and two on an antimony-covered face, it was 0.30 eV off (root mean square), and 0.19 eV too low on average. The difference between two contacts on one crystal was 0.22 eV off, which is worse than the 0.17 eV of predicting none, though the difference between two semiconductors under one metal did beat that. These compounds, the ordered alloys and interface energies are unchecked. So these values are this method's, and aren't known to be a real contact's.", "properties": {}}, "notes": ["with one cell, the barrier is that of the arrangement found, and another search could give a different one", "every interface is clean and at 0 K; the search lets the outer 3 to 4 Å of each crystal mix, which for a reactive metal can take up most or all of the contact, as that may be only 11 Å thick", "the search is short and can miss the lowest arrangement, and the barriers have no image lowering or band bending", "the k-mesh is shifted to leave out the zone's centre, so states at a band's very edge aren't sampled; a negative barrier means that the Fermi level lies in the band, and its size is rough", "VASP supplied the band edges' small steps from the k-mesh to the true extrema, and the spin–orbit shift", "the comparison with measurements above has no II–VI crystal; in a separate one, electron barriers on ZnS, ZnTe and CdTe were nearly 0.4 eV too low"], "caution": "Some of these results are doubtful; see the notes after them.", "electron_barrier_eV": 0.38, "hole_barrier_eV": 0.86, "hse06_band_gap_eV": 1.24, "interface_energy_J_per_m2": 1.37, "interface_energy_with_no_reservoir_J_per_m2": 1.86, "values_are": "means over the cells", "cells_without_a_result": 0, "barrier_standard_error_eV": 0.28, "barrier_standard_error_is": "from the difference between a cell's two interfaces", "chemical_potentials_against_the_elements_eV": {"Cd": -0.57, "Te": -0.57, "Ta": -0.46, "Si": -0.92}, "cells": [{"contact_face": "(211)", "contact_strains_percent": [6.1, 2.2], "area_angstrom2": 86.1, "formula": "Cd27Si22Ta48Te33", "electron_barrier_eV": 0.38, "hole_barrier_eV": 0.86, "interface_energy_J_per_m2": 1.37, "rough_electron_barriers_at_the_semiconductors_upper_and_lower_faces_from_the_field_in_its_middle_eV": [0.1, 0.66], "k_mesh": [4, 4, 1], "largest_force_eV_per_angstrom": 0.072, "relaxation_settled": true, "thickest_mixed_layer_angstrom": 0.0, "contact_atoms": 70, "contact_atoms_over_3.6_angstrom_from_the_semiconductors": 46, "structure_from_the_learned_potential": {"lattice_angstrom": [[-9.278, 0.0, 0.0], [-4.639, -9.278, 0.0], [-0.878, 2.425, 38.672]], "species": ["Ta", "Ta", "Ta", "Ta", "Ta", "Ta", "Si", "Si", "Si", "Si", "Ta", "Ta", "Ta", "Ta", "Ta", "Ta", "Ta", "Ta", "Si", "Te", "Te", "Te", "Te", "Cd", "Cd", "Cd", "Cd", "Te", "Te", "Te", "Te", "Cd", "Cd", "Cd", "Cd", "Te", "Te", "Te", "Te", "Cd", "Cd", "Cd", "Cd", "Te", "Te", "Te", "Te", "Cd", "Cd", "Cd", "Cd", "Te", "Te", "Te", "Te", "Cd", "Cd", "Cd", "Cd", "Te", "Te", "Te", "Te", "Cd", "Cd", "Cd", "Cd", "Te", "Te", "Te", "Te", "Cd", "Cd", "Cd", "Te", "Te", "Te", "Te", "Te", "Si", "Ta", "Ta", "Ta", "Ta", "Ta", "Ta", "Ta", "Ta", "Si", "Si", "Si", "Si", "Ta", "Ta", "Ta", "Ta", "Ta", "Ta", "Ta", "Ta", "Si", "Si", "Si", "Si", "Ta", "Ta", "Ta", "Ta", "Ta", "Ta", "Ta", "Ta", "Si", "Si", "Si", "Si", "Ta", "Ta", "Ta", "Ta", "Ta", "Ta", "Ta", "Ta", "Si", "Si", "Si", "Si", "Ta", "Ta"], "cartesian_positions_angstrom": [[-7.325, -1.508, -15.649], [-4.992, -6.109, -15.613], [-11.15, -6.107, -15.492], [-4.206, -1.422, -15.478], [-10.372, -2.823, -15.235], [-8.012, -7.492, -15.108], [-12.75, -8.275, -15.084], [-5.757, -3.615, -14.963], [-8.158, -3.24, -13.743], [-5.702, -7.886, -13.733], [-10.456, -8.566, -13.692], [-3.359, -3.812, -13.5], [-6.636, -5.391, -13.311], [-8.867, -0.734, -13.305], [-9.771, -5.325, -13.262], [-2.631, -0.828, -13.231], [-12.675, -6.85, -12.978], [-5.931, -2.076, -12.93], [-10.32, -2.833, -12.615], [-8.291, -7.52, -12.127], [-7.12, 0.08, -11.249], [-11.809, -5.169, -11.04], [-6.515, -4.06, -10.868], [-3.874, -1.856, -10.8], [-1.025, -0.635, -10.584], [-9.051, -4.666, -9.563], [-4.737, -4.755, -8.711], [-9.348, -2.18, -8.299], [-9.261, -7.14, -8.34], [-4.527, -2.091, -8.036], [-4.696, -7.39, -8.165], [-7.045, -2.28, -6.555], [-2.183, -2.316, -6.452], [-7.046, -6.979, -6.593], [-11.536, -6.972, -6.65], [-6.959, 0.0, -4.92], [-2.32, 0.0, -4.92], [-6.959, -4.639, -4.92], [-11.598, -4.639, -4.92], [-4.639, -4.639, -3.28], [-9.278, -4.639, -3.28], [0.0, 0.0, -3.28], [-4.639, 0.0, -3.28], [-4.639, -2.32, -1.64], [-9.278, -2.32, -1.64], [-4.639, -6.959, -1.64], [-9.278, -6.959, -1.64], [-11.598, -6.959, 0.0], [-6.959, -6.959, 0.0], [-6.959, -2.32, 0.0], [-2.32, -2.32, 0.0], [-11.598, -4.639, 1.64], [-6.959, -4.639, 1.64], [-6.959, 0.0, 1.64], [-2.32, 0.0, 1.64], [-9.278, -9.278, 3.28], [-4.639, -9.278, 3.28], [-4.639, -4.639, 3.28], [-9.278, -4.639, 3.28], [-9.278, -6.959, 4.92], [-4.639, -6.959, 4.92], [-4.639, -2.32, 4.92], [-9.278, -2.32, 4.92], [-2.304, -2.308, 6.557], [-6.978, -2.112, 6.546], [-11.586, -6.995, 6.573], [-6.97, -7.047, 6.515], [-6.639, -9.275, 8.172], [-7.25, 0.042, 8.322], [-11.29, -4.638, 8.236], [-7.263, -4.7, 8.31], [-9.257, -9.148, 8.815], [-4.62, -4.766, 8.45], [-7.157, -5.655, 11.057], [-5.058, -7.893, 11.393], [-10.164, -6.643, 11.425], [-3.957, -0.543, 11.618], [-9.854, -2.749, 11.697], [-4.14, -4.321, 12.51], [-6.801, 0.118, 13.027], [-1.813, -0.562, 13.292], [-8.981, -5.134, 13.352], [-12.069, -6.637, 13.564], [-5.967, -6.516, 13.641], [-8.194, -1.905, 13.755], [-5.199, -1.833, 13.78], [-9.133, -8.041, 13.895], [-1.969, -3.326, 14.114], [-6.739, -4.011, 14.171], [-13.565, -8.712, 14.251], [-6.697, -8.313, 15.351], [-8.984, -3.667, 15.49], [-4.446, -4.426, 15.507], [-6.707, 0.179, 15.678], [-10.607, -5.822, 15.848], [-3.591, -1.21, 15.902], [-7.456, -5.823, 16.042], [-9.769, -1.164, 16.109], [-4.381, -7.149, 16.349], [-6.7, -2.558, 16.392], [-9.01, -7.981, 16.525], [-2.053, -3.363, 16.628], [-11.324, -7.562, 17.758], [-4.361, -2.964, 17.743], [-6.683, -8.377, 17.968], [-8.976, -3.744, 18.058], [-5.906, -5.114, 18.305], [-8.201, -0.473, 18.326], [-5.105, -0.448, 18.411], [-2.817, -5.112, 18.43], [-8.986, -6.49, 18.716], [-2.043, -1.837, 18.737], [-4.357, -7.28, 18.936], [-6.657, -2.62, 18.98], [-6.675, -6.87, 20.119], [-8.973, -2.21, 20.156], [-11.28, -7.655, 20.349], [-4.335, -3.003, 20.368], [-10.512, -4.376, 20.656], [-3.586, 0.248, 20.687], [-0.484, 0.269, 20.775], [-7.415, -4.376, 20.794], [-4.356, -5.754, 21.03], [-6.647, -1.107, 21.111], [-8.972, -6.52, 21.342], [-2.009, -1.909, 21.327], [-11.287, -6.141, 22.46], [-4.332, -1.502, 22.557], [-6.646, -6.934, 22.719], [-8.944, -2.328, 22.752]]}, "structure_relaxed_in_r2scan": {"lattice_angstrom": [[-9.278, 0.0, 0.0], [-4.639, -9.278, 0.0], [-1.037, 2.484, 38.652]], "species": ["Ta", "Ta", "Ta", "Ta", "Ta", "Ta", "Si", "Si", "Si", "Si", "Ta", "Ta", "Ta", "Ta", "Ta", "Ta", "Ta", "Ta", "Si", "Te", "Te", "Te", "Te", "Cd", "Cd", "Cd", "Cd", "Te", "Te", "Te", "Te", "Cd", "Cd", "Cd", "Cd", "Te", "Te", "Te", "Te", "Cd", "Cd", "Cd", "Cd", "Te", "Te", "Te", "Te", "Cd", "Cd", "Cd", "Cd", "Te", "Te", "Te", "Te", "Cd", "Cd", "Cd", "Cd", "Te", "Te", "Te", "Te", "Cd", "Cd", "Cd", "Cd", "Te", "Te", "Te", "Te", "Cd", "Cd", "Cd", "Te", "Te", "Te", "Te", "Te", "Si", "Ta", "Ta", "Ta", "Ta", "Ta", "Ta", "Ta", "Ta", "Si", "Si", "Si", "Si", "Ta", "Ta", "Ta", "Ta", "Ta", "Ta", "Ta", "Ta", "Si", "Si", "Si", "Si", "Ta", "Ta", "Ta", "Ta", "Ta", "Ta", "Ta", "Ta", "Si", "Si", "Si", "Si", "Ta", "Ta", "Ta", "Ta", "Ta", "Ta", "Ta", "Ta", "Si", "Si", "Si", "Si", "Ta", "Ta"], "cartesian_positions_angstrom": [[-7.278, -1.53, -15.625], [-4.945, -6.127, -15.582], [-11.153, -6.144, -15.52], [-4.176, -1.451, -15.473], [-10.348, -2.846, -15.225], [-8.016, -7.507, -15.108], [-12.719, -8.311, -15.081], [-5.723, -3.631, -14.982], [-8.159, -3.269, -13.715], [-5.677, -7.897, -13.719], [-10.448, -8.565, -13.673], [-3.411, -3.696, -13.505], [-6.623, -5.384, -13.365], [-8.86, -0.761, -13.299], [-9.79, -5.342, -13.314], [-2.551, -0.818, -13.204], [-12.646, -6.926, -12.941], [-5.935, -2.126, -12.937], [-10.298, -2.866, -12.59], [-8.295, -7.492, -12.145], [-7.147, 0.074, -11.232], [-11.867, -5.138, -11.109], [-6.546, -4.073, -10.873], [-3.86, -1.865, -10.825], [-1.138, -0.571, -10.544], [-9.092, -4.633, -9.653], [-4.782, -4.777, -8.757], [-9.354, -2.17, -8.302], [-9.284, -7.098, -8.34], [-4.537, -2.112, -8.046], [-4.704, -7.405, -8.162], [-7.046, -2.288, -6.576], [-2.199, -2.32, -6.48], [-7.061, -6.972, -6.61], [-11.554, -6.969, -6.655], [-6.959, 0.0, -4.92], [-2.32, 0.0, -4.92], [-6.959, -4.639, -4.92], [-11.598, -4.639, -4.92], [-4.639, -4.639, -3.28], [-9.278, -4.639, -3.28], [0.0, 0.0, -3.28], [-4.639, 0.0, -3.28], [-4.639, -2.32, -1.64], [-9.278, -2.32, -1.64], [-4.639, -6.959, -1.64], [-9.278, -6.959, -1.64], [-11.598, -6.959, 0.0], [-6.959, -6.959, 0.0], [-6.959, -2.32, 0.0], [-2.32, -2.32, 0.0], [-11.598, -4.639, 1.64], [-6.959, -4.639, 1.64], [-6.959, 0.0, 1.64], [-2.32, 0.0, 1.64], [-9.278, -9.278, 3.28], [-4.639, -9.278, 3.28], [-4.639, -4.639, 3.28], [-9.278, -4.639, 3.28], [-9.278, -6.959, 4.92], [-4.639, -6.959, 4.92], [-4.639, -2.32, 4.92], [-9.278, -2.32, 4.92], [-2.311, -2.329, 6.577], [-6.973, -2.135, 6.547], [-11.588, -7.002, 6.582], [-6.97, -7.039, 6.53], [-6.609, -9.277, 8.178], [-7.234, 0.02, 8.327], [-11.243, -4.658, 8.243], [-7.224, -4.692, 8.316], [-9.231, -9.158, 8.818], [-4.572, -4.9, 8.622], [-7.113, -5.559, 11.105], [-4.897, -7.802, 11.404], [-10.094, -6.696, 11.449], [-3.908, -0.613, 11.638], [-9.794, -2.732, 11.706], [-4.1, -4.303, 12.516], [-6.759, 0.128, 13.041], [-1.741, -0.506, 13.276], [-8.926, -5.132, 13.368], [-12.028, -6.654, 13.517], [-5.919, -6.536, 13.643], [-8.143, -1.914, 13.785], [-5.15, -1.857, 13.793], [-9.021, -8.075, 13.903], [-1.913, -3.366, 14.109], [-6.704, -4.019, 14.171], [-13.519, -8.722, 14.26], [-6.688, -8.314, 15.363], [-8.955, -3.673, 15.504], [-4.404, -4.446, 15.497], [-6.662, 0.185, 15.686], [-10.576, -5.822, 15.875], [-3.552, -1.216, 15.915], [-7.438, -5.825, 16.014], [-9.778, -1.183, 16.062], [-4.343, -7.172, 16.352], [-6.676, -2.586, 16.391], [-8.993, -7.985, 16.518], [-2.057, -3.376, 16.618], [-11.322, -7.573, 17.755], [-4.364, -2.974, 17.731], [-6.707, -8.353, 17.966], [-9.013, -3.72, 18.06], [-5.921, -5.104, 18.324], [-8.209, -0.472, 18.333], [-5.133, -0.454, 18.364], [-2.852, -5.136, 18.396], [-9.036, -6.516, 18.712], [-2.081, -1.862, 18.73], [-4.394, -7.284, 18.927], [-6.691, -2.616, 18.969], [-6.749, -6.848, 20.113], [-9.042, -2.184, 20.152], [-11.351, -7.616, 20.347], [-4.406, -2.956, 20.352], [-10.6, -4.331, 20.666], [-3.668, 0.293, 20.697], [-0.585, 0.288, 20.747], [-7.511, -4.358, 20.764], [-4.431, -5.76, 21.02], [-6.736, -1.092, 21.089], [-9.081, -6.486, 21.333], [-2.122, -1.872, 21.312], [-11.389, -6.11, 22.459], [-4.443, -1.465, 22.535], [-6.787, -6.88, 22.697], [-9.092, -2.258, 22.732]]}}], "notes_on_the_results": {"notes": ["in cell 1 the two interfaces together are rich in the semiconductor's anions, as the search could choose among a face's endings and add atoms; a real contact with fewer to draw on could have another barrier", "at electron barriers under 0.12 eV the Fermi level is inside r²SCAN's own conduction band, whose electrons may hold the barrier up", "the search could add or remove atoms at the chemical potentials given, as if from a reservoir, and the interface energy includes what that gained; had the two crystals been their only source, with pure elements left over, the same cells would give 1.86 J/m², or less if those elements reacted in turn", "the calculated gap is 0.2 to 0.4 eV narrower than the measured one"]}, "run_times": ["structure search with the learned potential PET-MAD, 2 runs (65 to 130 atoms): 286 to 585 s each on 16 vCPUs (AMD EPYC, Intel Xeon).", "r²SCAN relaxation in our DFT code (130 atoms): 458 s on 16 vCPUs (Intel Xeon).", "r²SCAN single point in our DFT code (130 atoms): 296 s on 60 vCPUs (Intel Xeon)."]}